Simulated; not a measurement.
{"formula": "CuMnSn2Te5", "space_group": "Cmc2_1", "property": "plasma frequency and Fermi velocity", "method": {"name": "r²SCAN+rVV10", "program": "The DFT code and BoltzTraP2 26.3.1", "known_error": "In our tests on 28 metals, its plasma frequencies missed the measured ones by 13% in the median and were mostly too high, most of all in the magnets Fe and FeSn, at 1.7 and 2.6 times the measured."}, "notes": ["BoltzTraP2 interpolated the bands from 234 irreducible k-points. The sums over the Fermi surface are at 300 K, without spin–orbit coupling. The plasma frequency is Drude's, unscreened. All electrons are taken to have one mean free path λ, which isn't calculated. Correlations that make electrons heavier are left out.", "These are the figures of the magnetic order that is given, and can change much with that order.", "The remaining notes are on the crystal's structure and ground state.", "A non-collinear magnetic order, of which none was calculated, may be lower.", "r²SCAN+rVV10 can give a metal moments that are too large, or that the real one lacks, and can choose the wrong order."], "structure": {"cell": {"a": 4.053, "b": 18.257, "c": 13.663}, "sites": [["Cu", "4a", 0, 0.0857, 0], ["Mn", "4a", 0, 0.2815, 0.4262], ["Sn", "4a", 0, 0.398, 0.1809], ["Sn", "4a", 0, 0.3997, 0.8143], ["Te", "4a", 0, 0.0203, 0.1646], ["Te", "4a", 0, 0.1338, 0.4629], ["Te", "4a", 0, 0.2159, 0.0621], ["Te", "4a", 0, 0.2332, 0.7851], ["Te", "4a", 0, 0.4385, 0.3938]], "relaxed_in": "r²SCAN+rVV10", "starting_structure": "a calculated one from the Alexandria database"}, "values": {"plasma_frequency_eV": 2.32, "rms_fermi_velocity_1e5_m_per_s": 3.43, "resistivity_times_mean_free_path_1e-16_ohm_m2": 33.5, "lowest_plasma_frequency_eV": 1.81, "highest_plasma_frequency_eV": 3.0, "resistivity_times_mean_free_path_along_best_axis_1e-16_ohm_m2": 20.1, "resistivity_times_mean_free_path_along_worst_axis_1e-16_ohm_m2": 55.4, "spin_polarisation_of_current_percent": 39}, "ground_state": {"method": "r²SCAN+rVV10", "program": "dft", "energy_above_hull_meV_per_atom": 87, "magnetic_order": "ferromagnetic"}, "notes_on_the_results": {"notes": ["The plasma frequency is 3.00 eV along a, 1.97 along b and 1.81 along c, with a root mean square of 2.32.", "The resistivity times λ is 20.1 × 10⁻¹⁶ Ω m² along a, 45.9 along b and 55.4 along c, with a harmonic mean of 33.5.", "The mean plasma frequency is 1.93 eV for the majority spin and 1.29 eV for the minority spin, which add in squares. In these sums the two spins have 0.33 and 0.16 states per eV and atom, with root-mean-square velocities of 3.50 and 3.29 × 10⁵ m/s. With one relaxation time, the current's spin polarisation is 39%, in favour of the majority spin."]}, "run_times": {"this_property": ["r²SCAN+rVV10 single point with band energies, 5 runs (18 atoms, 192 k-points, spin-polarised): from 81 s (bands at 44 k-points) to 4.3 min (bands at 320 k-points) on 16 vCPUs (AMD EPYC), summing to 15 min.", "BoltzTraP2, band interpolation and Boltzmann transport, 3 runs (18 atoms, 19 bands): from 2 s (44 irreducible k-points) to 6 s (234 irreducible k-points) on 4 vCPUs (Intel Xeon), summing to 11 s.", "Together these used 4.0 vCPU-hours."]}}